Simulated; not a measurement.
{"formula": "ScGa7N8", "space_group": "Cm", "property": "point defect", "of": {"defect": "Sc on Ga's site", "site": ["Ga", "2a", 0.0884, 0, 0.6671]}, "method": {"name": "r²SCAN supercell at one k-point, searched from several starting structures in PBEsol, corrected for its size, and set against HSE06's band edges, with the energies of the states that are stable or nearly so from a larger supercell of 128 atoms", "program": "VASP 6.6.1, with our DFT code for the band edges and the permittivity, and pydefect 0.10.1 for the correction", "known_error": "This sort of defect wasn't checked systematically, but donors' levels deeper than 0.1 eV were 0.4 eV from measured ones on average, and anion vacancies' 0.6 eV; formation energies were 0.5 eV off for Schottky and Frenkel pairs, nearly all in halides, and a like calculation of neutral oxygen vacancies was 0.8 eV off; those tests had no larger supercell."}, "notes": ["Where Sc has a partly filled d or f shell, its levels are less sure, since r²SCAN misplaces such a shell.", "An electron that might trap itself beside it wasn't sought. Only the nearest neighbours are listed, so longer bonds may be left out. An element's sites are numbered in the order in which the structure lists them. HSE06 often makes so wide a gap too narrow, by a few tenths of an eV or, in the widest, by over 2 eV, so levels may lie further from one edge or both than is given, and one just inside the true gap may be missed. The edges' error also passes into the formation energies of charged states, and of those with a shallow or localised carrier.", "The remaining notes are on the crystal's structure and ground state.", "The gap in r²SCAN is typically 20 to 30% too narrow, by our tests."], "caution": "Some of these results are doubtful; see the notes after them.", "structure": {"cell": {"a": 10.434, "b": 6.445, "c": 7.64, "beta": 133}, "sites": [["Sc", "2a", 0, 0, 0], ["Ga", "2a", 0.0884, 0, 0.6671], ["Ga", "2a", 0.504, 0, 0.0043], ["Ga", "2a", 0.5812, 0, 0.6645], ["Ga", "4b", 0.2518, 0.2526, 0.5012], ["Ga", "4b", 0.338, 0.248, 0.1709], ["N", "2a", 0.1984, 0, 0.9997], ["N", "2a", 0.2771, 0, 0.6679], ["N", "2a", 0.6937, 0, 0.0023], ["N", "2a", 0.7623, 0, 0.6538], ["N", "4b", 0.027, 0.2599, 0.1763], ["N", "4b", 0.4406, 0.2518, 0.5021]], "relaxed_in": "r²SCAN", "starting_structure": "an ordered model of a disordered alloy, made by putting other elements into a structure from the Materials Project or the Crystallography Open Database and relaxing it with the learned potential PET-OMat"}, "values": {"host_band_gap_eV": 3.38, "stable_charges": [0], "transition_levels": [], "formation_energy_with_fermi_level_at_valence_band_top_eV": {"0": 0.95}, "formation_energy_with_fermi_level_in_mid_gap_eV": 0.95, "growth_for_these_energies": {"favours_the_defect": "most", "chemical_potentials_from_elements_at_0_K_eV": {"Sc": -3.05, "Ga": 0.0}, "in_equilibrium_with": ["the phases into which the crystal would decompose, in its place", "solid ScN from the Materials Project"]}}, "ground_state": {"method": "r²SCAN", "program": "our DFT code", "energy_above_hull_meV_per_atom": 71, "magnetic_order": "none"}, "notes_on_the_results": {"notes": ["Charges from +2 to −2 were calculated, in a supercell of 64 atoms whose images lie 10.0 Å apart. There, at one mean-value k-point, away from Γ, VASP relaxed 76 defect structures with PBEsol, and then, with r²SCAN, the best at each charge that the defect held. A relaxation stops, often at its first step in the second functional, once it is predicted to gain under 4 meV more in the first or 8 meV in the second, and that gain is counted. One that runs out of steps may have up to 50 meV left. The size correction (after Kumagai and Oba) uses a static permittivity of 10.1 to 11.2 by axis. Each of three sites of Ga had its own search through the charges. The numbers here are for the site Ga1, on which the defect costs least in r²SCAN, to within 0.1 eV, in mid-gap. Of the five sites that Ga has, only three were calculated.", "Aligned by the mean electrostatic potential, HSE06's valence-band top lies 0.53 eV below r²SCAN's, and its conduction-band bottom 0.28 eV above r²SCAN's, whose gap is 2.56 eV with the supercell's settings. Unless it is said below, a deep level stays put while those edges move, so its depth changes by that edge's shift.", "With r²SCAN, VASP also relaxed the states that are stable or nearly so in a larger supercell, of 128 atoms whose images lie 12.3 Å apart, and corrected them likewise. That changed their energies by +0.06 eV at 0. The results include those changes, while the structures and any other state's energy are the first cell's. Counting from the valence-band top, the first cell alone gave no level in the gap.", "The defect is neutral at every Fermi level, with no level in the gap.", "At a charge of 0, it has 4 N at 2.08 Å, where Ga had 4 N at 1.96 Å.", "These energies put the crystal 71 meV per atom above its competing phases of other formulas, so it is taken as level with them, which narrows the chemical potentials' range or fixes them.", "The levels on the other sites are only for information, and are from r²SCAN's energies in the first supercell, counted from HSE06's valence-band top. On Ga4 it costs 0.06 eV more in mid-gap, and has no level in the gap. On Ga5 it costs 0.02 eV more in mid-gap, and has no level in the gap.", "With the Fermi level at the valence-band top, the formation energy is 2.91 eV at a charge of +2 and 4.80 eV at +1. By these runs those charges are never stable, and in a larger cell the defect may not keep them.", "N₂ is taken as no richer than at 1000 K and 1 bar, and all else is at 0 K. No growth is in equilibrium with so unstable a crystal. Its own atoms' chemical potentials are on average 0.07 eV higher than those that are used, and one element's may be several times that, which would shift the formation energies, but not the levels."]}, "run_times": {"this_property": ["Our DFT code, r²SCAN single point (16 atoms, 45 k-points): 11 s on 4 vCPUs (Intel Xeon 6975P-C).", "Our DFT code, HSE06 single point with band energies (16 atoms, 45 k-points, bands at 5 k-points): 92 s on 16 vCPUs (AMD EPYC).", "Our DFT code, r²SCAN single point with band energies (16 atoms, 100 k-points, bands at 4 k-points): 21 s on 4 vCPUs (AMD EPYC).", "Our DFT code, r²SCAN DFPT Γ-point phonons, permittivity and Born charges with their ground state (16 atoms, 96 k-points, further k-points of its own for the field's response): 2.6 min on 4 vCPUs (AMD EPYC 9R45).", "pydefect, finite-size charge corrections, 86 runs: 1 to 4 s each on 4 vCPUs (AMD EPYC), summing to 3.2 min.", "Its runs, timed or not, include those on the perfect crystal, and any on an element, but not those behind its hull of competing phases."]}}